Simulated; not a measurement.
{"formula": "KFePdO4", "space_group": "P2/m", "property": "band gap and magnetic moments under pressure", "method": {"name": "r²SCAN+U (U = 2.5 eV on Fe), from cells of slightly less and more volume with the shape and atoms relaxed, at 0 K", "program": "dft", "known_error": "In our tests of r²SCAN on nine mostly stiff crystals without moments, the gap's dE/d ln V was on average 1.0 eV from the measured one and its dE/dP 7 meV per GPa, though a soft crystal's error per GPa can be many times that, and those tests say nothing of a magnet's slopes."}, "notes": ["The remaining notes are on the crystal's structure and ground state.", "In our tests on oxides, the gap in r²SCAN with a U missed measured ones by 0.5 eV on average, and was about as often too wide as too narrow.", "r²SCAN+U can choose the wrong magnetic order, or give one to a crystal that really has none."], "caution": "Some of these results are doubtful; see the notes after them.", "values": {"gap_slope_with_pressure_meV_per_GPa": -5.3, "gap_slope_with_log_volume_eV": 0.4, "least_direct_gap_slope_with_log_volume_eV": 0.52, "log_moment_slope_with_log_volume": 0.01, "hydrostatic_bulk_modulus_GPa": 74.5}, "structure": {"cell": {"a": 5.227, "b": 3.055, "c": 6.494, "beta": 106.03}, "sites": [["K", "1a", 0, 0, 0], ["Fe", "1g", 0.5, 0, 0.5], ["Pd", "1f", 0, 0.5, 0.5], ["O", "2m", 0.2159, 0, 0.6631], ["O", "2n", 0.2748, 0.5, 0.3341]], "relaxed_in": "r²SCAN+U (U = 2.5 eV on Fe)", "starting_structure": "a calculated one, made by putting other elements into a structure from the Materials Project or the Crystallography Open Database and relaxing it with the learned potential PET-OMat"}, "ground_state": {"method": "r²SCAN+U", "program": "dft", "energy_above_hull_meV_per_atom": 0, "band_gap_eV": 1.29, "magnetic_order": "antiferromagnetic"}, "notes_on_the_results": {"notes": ["With 2% less and more volume (steps of 0.02 in ln V), and the shape and atoms relaxed, in the same magnetic order, the pressure changes by +1.57 and −1.41 GPa, which is a bulk modulus of 74.5 GPa. Each 1% of volume changes a by 0.20%, b by 0.20% and c by 0.57%, and the angles too.", "The r²SCAN+U gap changes by −9 meV when squeezed and by +7 meV when stretched, so dE/d ln V is 0.40 eV and dE/dP is −5.3 meV per GPa.", "The least direct gap changes by −11 meV when squeezed and by +9 meV when stretched, so its dE/d ln V is 0.52 eV and its dE/dP is −7.0 meV per GPa.", "The integral of the spin density's size, which is 0.72 μB per atom, changes by −0.02% when squeezed and by +0.02% when stretched, so d ln m/d ln V is 0.01.", "A slope of under 1 eV in the volume is within the method's error, so even its sign is unsure.", "The remaining notes are on the crystal's structure and ground state.", "The crystal's relaxation began in space group P-1 with 7 atoms in the primitive cell, and ended within 0.03 Å of the higher symmetry of space group P2/m."]}, "run_times": {"this_property": ["r²SCAN+U relaxation in a fixed cell, 7 runs (14 atoms, 180 k-points, spin-polarised): from 22 s (2 steps) to 47 s (4 steps) on 16 vCPUs (Intel Xeon), summing to 3.7 min.", "r²SCAN+U single point with band energies, 3 runs (14 atoms, 180 k-points, bands at 57 k-points, spin-polarised): 23 to 37 s each on 16 vCPUs (Intel Xeon), summing to 91 s.", "Together these used 84 vCPU-minutes."]}}